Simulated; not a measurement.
{"formula": "FeInAlF6", "space_group": "C2", "property": "effective masses", "method": {"name": "r²SCAN+U without spin–orbit coupling or phonons, as the bare bands' conductivity masses, averaged over each edge's carriers at 300 K", "program": "The DFT code and BoltzTraP2 26.3.1"}, "notes": ["A carrier's mass is the harmonic mean over directions.", "The distance to the next band is the least at one k-point, among the states within 0.1 eV of the edge.", "A density-of-states mass is that of one band with both spins which would hold as many carriers.", "Spin–orbit coupling on its heavy atoms can change the masses markedly.", "The moments are held in their order, which a real crystal may have lost at 300 K. Another order, even of nearly the same energy, can halve or double a heavy mass.", "Values are capped at 50 mₑ. A heavier mass is only rough, and the interpolation's noise can make it far too light.", "These masses can depend strongly on the U, and with the same U two codes differed by a quarter in one of our tests. Real carriers in such a crystal may hop as small polarons, which are left out.", "Coordinates of k are in the reciprocal axes of the conventional cell.", "The remaining notes are on the crystal's structure and ground state.", "The crystal's structure is within 0.1 Å of space group P312.", "In our tests on five chlorides and bromides, the gap in r²SCAN with a U was up to 1.5 eV too narrow. We have tested no fluoride, whose gap may be several eV too narrow.", "r²SCAN+U can choose the wrong magnetic order, or give one to a crystal that really has none.", "With a U, an order of the d orbitals can distort a crystal far more than it really does."], "caution": "Some of these results are doubtful; see the notes after them.", "values": {"electron_mass_mₑ": 1.8, "electron_masses_by_direction_mₑ": {"along b": 1.4, "at 2° from [101]": 1.8, "at 5° from [10−1]": 2.5}, "electron_density_of_states_mass_mₑ": 1.0, "effective_density_of_conduction_states_at_300_K_per_cm3": 2.5e+19, "conduction_bottom_at": "zone-boundary point k = (0, 1, 0)", "distance_to_the_next_conduction_band_of_its_spin_eV": 0.27, "distance_to_the_conduction_bottom_of_the_other_spin_eV": 0.16, "hole_mass_mₑ": "over 50", "hole_masses_by_direction_mₑ": {"along a": "over 50", "along b": "over 50", "along c": "over 50"}, "hole_density_of_states_mass_mₑ": 27, "effective_density_of_valence_states_at_300_K_per_cm3": 3.4e+21, "valence_top_at": "near k = (0.59, 0.04, −0.22)", "distance_to_the_next_valence_band_of_its_spin_eV": 0.83, "distance_to_the_valence_top_of_the_other_spin_eV": 0.73}, "structure": {"cell": {"a": 5.262, "b": 9.136, "c": 5.896, "beta": 90.12}, "sites": [["Fe", "2a", 0, 0, 0], ["In", "2b", 0, 0.6645, 0.5], ["Al", "2a", 0, 0.3332, 0], ["F", "4c", 0.1213, 0.1843, 0.8263], ["F", "4c", 0.1562, 0.4676, 0.8233], ["F", "4c", 0.212, 0.8442, 0.8296]], "relaxed_in": "r²SCAN+U (U = 2.5 eV on Fe)", "starting_structure": "a calculated one from the Alexandria database"}, "ground_state": {"method": "r²SCAN+U", "program": "dft", "energy_above_hull_meV_per_atom": 55, "magnetic_order": "ferromagnetic", "kind_of_order_is_decided_in_this_method": false}, "notes_on_the_results": {"notes": ["Holes, whose edge lies at a point near k = (0.59, 0.04, −0.22): 59 mₑ along a, 150 along b and 1000 along c, with a harmonic mean of 120. Their density-of-states mass, that of one band with both spins which would hold as many carriers as all their valleys do, is 26.6 mₑ. At the edge's own wavevector, the next band of its spin lies 1.19 eV lower. Among the states within 0.1 eV of the edge, that vertical distance falls to about 0.83 eV. The other spin's edge lies about 0.73 eV lower.", "HSE06 puts the valence top near k = (0.33, 1, 0.33), so the holes' masses may differ from these.", "The remaining notes are on the crystal's structure and ground state.", "The crystal's relaxation began in space group P312 with 9 atoms in the primitive cell, and didn't keep that symmetry.", "The magnetic order is undecided, since the lowest states are too close to rank with confidence.", "The gap depends on the order: in r²SCAN+U and on the same k-points, another state, with opposed spins and no net moment, has a gap that is 0.06 eV wider."], "on_the_method": {"known_error": "We have no test on magnets or on bands as narrow as its holes', whose masses depend strongly on the functional and the U, and whose real carriers often hop as small polarons."}}, "run_times": {"this_property": ["r²SCAN+U single point with band energies, 6 runs (9 atoms, 288 k-points, spin-polarised): from 15 s (bands at 1 k-point) to 32 s (bands at 320 k-points) on 16 vCPUs (AMD EPYC), summing to 2.5 min.", "BoltzTraP2, band interpolation and Boltzmann transport (9 atoms, 5 bands, 416 irreducible k-points): 8 s on 4 vCPUs (AMD EPYC).", "Together these used 41 vCPU-minutes."]}}